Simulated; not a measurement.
{"material": "amorphous Al₀.₇La₀.₃O₁.₅ on InGaAs₂", "family": "amorphous insulators on silicon, germanium and other cubic channels", "design": {"channel": "InGaAs2", "host": "Al", "guest": "La", "share": 0.3, "nitrogen": 0}, "what": "one cell of amorphous Al₀.₇La₀.₃O₁.₅", "formula": "Al31La13O66", "method": "Quenched from the melt with the learned potential PET-MAD, which also gave the vibrations, and relaxed with its cell in r²SCAN (our DFT code). The gap with vibrations is from one snapshot, so its difference from the gap at rest is noisy. A gap is at Γ. It passes over one filled level for every 20 anions, and up to as many empty ones that are spread over fewer than ten atoms. Our DFT code is version 0.2.0, and VASP is version 6.6.1, in our patched build r10. PET-MAD gives forces in two ways, as the gradient of its energy and by a quicker direct prediction, which needn't agree with it. This cell was quenched with the gradient, and the glasses in the method's own check against measurements with the direct forces. The optical permittivity is from r²SCAN in VASP.", "check_against_measurements": {"summary": "This method failed its check, against internal photoemission from one group on 12 channels and photoemission from seven groups on silicon. Between channels, a change in the insulator's conduction edge over the channel's valence edge was 0.68 eV off (root mean square), where 0.5 was allowed and predicting no change gives 0.70. A change of insulator was 0.69 eV off for electrons, against 0.64, and 0.87 for holes, against 0.92. Without silica, both were about twice as far off as predicting no change. Against internal photoemission, the conduction edges of insulators other than silica lay 0.5 eV too low on silicon, on average, and 0.5 eV too high on germanium. Barriers for holes were 0.7 eV too high on average, and Al₂O₃'s and HfO₂'s on silicon 0.9 to 2.3 eV too high. Nine of the alloy channels weren't compared, SiGe among them. The channel's gap, which the barrier for electrons subtracts, is unchecked, as are the density, the permittivity and the bonds.", "properties": {}}, "caveats": ["By our own rule, a cell is partly crystallised if its cations' strongest Bragg peak is over half a perfect crystal's. Glassy ones have 0.15 to 0.4 of it, and some lie between.", "The hybrid's gaps of these glasses can miss those of real films by about 2 eV either way. Silica's is 9.9 eV against a measured 8.9 (Afanas'ev and Stesmans, 2000)."], "quench_ps": 13.8, "partly_crystallised": false, "density_g_cm3": 4.181, "optical_permittivity_zz": 3.143, "gap_ev": {"r2scan": 4.365, "hse06": 5.416, "dielectric_dependent_pbe0": 6.793, "dielectric_dependent_pbe0_with_vibrations": 6.398}, "cations": {"Al": {"anions_around": 4.323, "median_bond_angstrom": 1.783}, "La": {"anions_around": 7.0, "median_bond_angstrom": 2.498}}, "largest_force_left_ev_angstrom": 0.06, "structure_from_learned_potential": {"lattice_angstrom": [[11.359, 0.0, 0.0], [0.0, 11.359, 0.0], [0.0, 0.0, 11.359]], "sites_fractional": [["Al", 0.1913, 0.2411, 0.1189], ["O", 0.2853, 0.3959, 0.7838], ["O", 0.6583, 0.5247, 0.2086], ["Al", 0.0125, 0.2323, 0.9573], ["O", 0.5333, 0.0982, 0.1732], ["O", 0.5775, 0.5868, 0.002], ["O", 0.7662, 0.5799, 0.5851], ["La", 0.8645, 0.1257, 0.6162], ["O", 0.5039, 0.2755, 0.6233], ["O", 0.3394, 0.5384, 0.5967], ["O", 0.711, 0.7982, 0.4849], ["O", 0.1094, 0.6849, 0.5352], ["O", 0.1779, 0.9742, 0.1253], ["O", 0.6661, 0.8003, 0.7187], ["La", 0.9369, 0.7875, 0.9137], ["Al", 0.8269, 0.9571, 0.3246], ["La", 0.4379, 0.5185, 0.1141], ["O", 0.4165, 0.0597, 0.6406], ["Al", 0.2006, 0.6528, 0.9997], ["Al", 0.5187, 0.136, 0.56], ["O", 0.501, 0.3383, 0.212], ["Al", 0.8055, 0.0603, 0.9495], ["Al", 0.7197, 0.5903, 0.0708], ["O", 0.9955, 0.5168, 0.669], ["La", 0.9199, 0.2456, 0.2707], ["O", 0.1798, 0.2615, 0.951], ["O", 0.9264, 0.0326, 0.235], ["O", 0.9902, 0.4189, 0.1717], ["O", 0.2523, 0.7871, 0.9455], ["Al", 0.1019, 0.0626, 0.7729], ["Al", 0.4568, 0.2301, 0.0991], ["O", 0.213, 0.1467, 0.7015], ["O", 0.9983, 0.8304, 0.1062], ["O", 0.2129, 0.3164, 0.5206], ["Al", 0.5372, 0.0166, 0.0052], ["Al", 0.2288, 0.8204, 0.786], ["O", 0.2948, 0.5529, 0.9248], ["La", 0.6396, 0.4281, 0.6655], ["O", 0.2486, 0.8077, 0.356], ["O", 0.2237, 0.0707, 0.4518], ["O", 0.2716, 0.6568, 0.1364], ["Al", 0.6948, 0.8427, 0.1128], ["Al", 0.6267, 0.3934, 0.2885], ["O", 0.5072, 0.548, 0.7703], ["O", 0.5853, 0.4523, 0.4253], ["Al", 0.8851, 0.4775, 0.5614], ["Al", 0.9233, 0.7437, 0.206], ["Al", 0.6486, 0.9539, 0.7467], ["La", 0.3475, 0.7406, 0.5363], ["O", 0.1012, 0.7332, 0.7839], ["Al", 0.948, 0.5029, 0.0457], ["O", 0.5143, 0.1619, 0.9647], ["O", 0.8687, 0.6193, 0.1368], ["Al", 0.2573, 0.9303, 0.0022], ["Al", 0.6265, 0.9268, 0.472], ["Al", 0.0295, 0.6668, 0.6674], ["O", 0.5692, 0.7839, 0.1775], ["Al", 0.2725, 0.044, 0.6001], ["O", 0.0215, 0.9995, 0.6593], ["O", 0.0059, 0.1788, 0.8089], ["O", 0.0491, 0.1706, 0.1007], ["O", 0.6939, 0.9827, 0.0396], ["O", 0.9049, 0.7573, 0.6711], ["O", 0.955, 0.4921, 0.4269], ["O", 0.4024, 0.9489, 0.0496], ["O", 0.4995, 0.1482, 0.4096], ["O", 0.3209, 0.1715, 0.1533], ["O", 0.0003, 0.1915, 0.4533], ["O", 0.8416, 0.207, 0.9895], ["O", 0.6385, 0.0283, 0.5966], ["O", 0.7941, 0.475, 0.9987], ["O", 0.8384, 0.3353, 0.5937], ["Al", 0.3525, 0.5475, 0.7571], ["O", 0.7097, 0.2604, 0.295], ["La", 0.608, 0.678, 0.3447], ["La", 0.4053, 0.2133, 0.804], ["La", 0.5297, 0.7275, 0.871], ["O", 0.0529, 0.6089, 0.9927], ["O", 0.3451, 0.7168, 0.7475], ["La", 0.1071, 0.342, 0.6955], ["La", 0.3587, 0.9884, 0.2598], ["O", 0.6839, 0.0137, 0.3506], ["O", 0.7115, 0.3215, 0.8095], ["O", 0.1654, 0.5542, 0.3241], ["O", 0.5412, 0.9489, 0.8568], ["O", 0.4902, 0.8659, 0.4364], ["O", 0.193, 0.9709, 0.861], ["O", 0.8799, 0.9694, 0.4669], ["Al", 0.8104, 0.3446, 0.9185], ["Al", 0.7648, 0.733, 0.6153], ["O", 0.1504, 0.2851, 0.2867], ["O", 0.9707, 0.3811, 0.9263], ["La", 0.3848, 0.4097, 0.4561], ["O", 0.9438, 0.9927, 0.971], ["Al", 0.1294, 0.4341, 0.2322], ["O", 0.2218, 0.4073, 0.1114], ["Al", 0.6077, 0.1413, 0.2994], ["Al", 0.0463, 0.6116, 0.4112], ["La", 0.063, 0.8951, 0.4836], ["Al", 0.0207, 0.9924, 0.1128], ["O", 0.3998, 0.61, 0.3441], ["O", 0.7399, 0.7448, 0.9997], ["O", 0.7931, 0.8302, 0.2372], ["O", 0.7715, 0.0284, 0.8012], ["Al", 0.2645, 0.3969, 0.949], ["O", 0.9881, 0.7359, 0.3431], ["O", 0.2374, 0.8946, 0.6356], ["Al", 0.2679, 0.6729, 0.2852], ["Al", 0.1503, 0.2111, 0.4297], ["O", 0.4055, 0.3457, 0.9921]]}, "structure_after_r2scan": {"lattice_angstrom": [[11.94, -0.112, 0.227], [-0.112, 10.967, 0.026], [0.227, 0.026, 11.224]], "sites_fractional": [["Al", 0.1926, 0.1999, 0.1106], ["O", 0.3011, 0.3735, 0.7918], ["O", 0.6642, 0.5292, 0.1947], ["Al", 0.9878, 0.2339, 0.956], ["O", 0.5227, 0.0913, 0.1802], ["O", 0.5949, 0.5969, 0.9813], ["O", 0.7664, 0.5725, 0.5922], ["La", 0.8741, 0.1479, 0.6438], ["O", 0.5023, 0.2628, 0.6405], ["O", 0.3053, 0.5208, 0.6064], ["O", 0.7222, 0.7988, 0.4822], ["O", 0.108, 0.6675, 0.5297], ["O", 0.1732, 0.0124, 0.1202], ["O", 0.6783, 0.802, 0.719], ["La", 0.9541, 0.7836, 0.9369], ["Al", 0.8231, 0.9748, 0.3353], ["La", 0.459, 0.5361, 0.1125], ["O", 0.4032, 0.0378, 0.6226], ["Al", 0.2058, 0.6429, 0.0067], ["Al", 0.5131, 0.1258, 0.565], ["O", 0.5025, 0.3455, 0.2261], ["Al", 0.7958, 0.0649, 0.9537], ["Al", 0.7269, 0.6056, 0.0586], ["O", 0.9826, 0.4966, 0.6689], ["La", 0.9051, 0.2771, 0.3355], ["O", 0.2448, 0.2124, 0.9557], ["O", 0.9212, 0.0588, 0.2468], ["O", 0.9754, 0.4202, 0.1865], ["O", 0.2178, 0.7919, 0.9519], ["Al", 0.1077, 0.0717, 0.7708], ["Al", 0.4505, 0.2378, 0.1122], ["O", 0.2113, 0.1461, 0.6791], ["O", 0.0058, 0.8494, 0.1243], ["O", 0.2424, 0.3051, 0.487], ["Al", 0.531, 0.0205, 0.0159], ["Al", 0.2167, 0.8149, 0.7855], ["O", 0.2948, 0.5479, 0.9192], ["La", 0.635, 0.419, 0.6587], ["O", 0.2583, 0.7974, 0.3495], ["O", 0.2125, 0.0552, 0.439], ["O", 0.2904, 0.6544, 0.1305], ["Al", 0.7003, 0.8536, 0.1178], ["Al", 0.633, 0.3966, 0.2808], ["O", 0.4979, 0.5501, 0.7414], ["O", 0.5969, 0.4611, 0.4224], ["Al", 0.876, 0.4645, 0.5639], ["Al", 0.9203, 0.7556, 0.2159], ["Al", 0.6534, 0.9587, 0.751], ["La", 0.3322, 0.7267, 0.5354], ["O", 0.093, 0.7221, 0.7781], ["Al", 0.9493, 0.507, 0.057], ["O", 0.5054, 0.1699, 0.9734], ["O", 0.8713, 0.633, 0.1341], ["Al", 0.2476, 0.9411, 0.0004], ["Al", 0.6274, 0.919, 0.4828], ["Al", 0.0243, 0.6514, 0.663], ["O", 0.5791, 0.7816, 0.1773], ["Al", 0.2659, 0.0331, 0.5846], ["O", 0.0132, 0.9939, 0.6845], ["O", 0.027, 0.1981, 0.8084], ["O", 0.0456, 0.1766, 0.0804], ["O", 0.6835, 0.9967, 0.0455], ["O", 0.914, 0.7529, 0.6419], ["O", 0.9538, 0.4837, 0.4291], ["O", 0.3886, 0.952, 0.0435], ["O", 0.5022, 0.1576, 0.4148], ["O", 0.3218, 0.1841, 0.1853], ["O", 0.0271, 0.2198, 0.5088], ["O", 0.8339, 0.2206, 0.9684], ["O", 0.6268, 0.0255, 0.6047], ["O", 0.8081, 0.4995, 0.9793], ["O", 0.8103, 0.323, 0.529], ["Al", 0.3486, 0.5367, 0.7583], ["O", 0.7054, 0.2593, 0.2822], ["La", 0.6089, 0.679, 0.3511], ["La", 0.3859, 0.1698, 0.8131], ["La", 0.5262, 0.7284, 0.8509], ["O", 0.0627, 0.61, 0.0169], ["O", 0.338, 0.7206, 0.7525], ["La", 0.1468, 0.3587, 0.6611], ["La", 0.3476, 0.9865, 0.2621], ["O", 0.6783, 0.0126, 0.3579], ["O", 0.7787, 0.3437, 0.762], ["O", 0.1546, 0.5467, 0.3061], ["O", 0.5433, 0.9546, 0.8594], ["O", 0.5024, 0.8388, 0.4556], ["O", 0.2023, 0.9795, 0.8514], ["O", 0.875, 0.0002, 0.4772], ["Al", 0.8328, 0.3694, 0.8976], ["Al", 0.7731, 0.732, 0.6121], ["O", 0.122, 0.2641, 0.283], ["O", 0.9791, 0.3916, 0.9378], ["La", 0.4065, 0.3888, 0.4409], ["O", 0.9262, 0.9995, 0.9819], ["Al", 0.1168, 0.4144, 0.219], ["O", 0.1981, 0.3844, 0.0936], ["Al", 0.6048, 0.1378, 0.2992], ["Al", 0.0448, 0.6054, 0.4024], ["La", 0.0392, 0.8907, 0.5074], ["Al", 0.0089, 0.0159, 0.1192], ["O", 0.3929, 0.5902, 0.3424], ["O", 0.7548, 0.7627, 0.0015], ["O", 0.7959, 0.8451, 0.2401], ["O", 0.7655, 0.0402, 0.8039], ["Al", 0.2802, 0.3787, 0.9559], ["O", 0.9794, 0.7356, 0.3519], ["O", 0.2198, 0.8843, 0.6294], ["Al", 0.2698, 0.6555, 0.2817], ["Al", 0.1515, 0.2027, 0.423], ["O", 0.4134, 0.3657, 0.0174]]}, "run_times": ["r²SCAN and HSE06 on the channel's crystal in our DFT code (8 atoms): 279 s on 16 vCPUs (AMD EPYC).", "melt and quench of the insulator on the channel with PET-MAD, 10 runs (250 atoms): 653 to 1,737 s each on 16 vCPUs (AMD EPYC, Intel Xeon).", "r²SCAN relaxation of the stack in our DFT code, 10 runs (250 atoms): 226 to 835 s each on 16 vCPUs (AMD EPYC, Intel Xeon).", "melt, quench and vibrations of the glass with PET-MAD, on its energy's gradient, 6 runs (110 atoms): 4,251 to 4,314 s each on 4 vCPUs (AMD EPYC).", "r²SCAN relaxation of the glass in our DFT code, 6 runs (110 atoms): 75 to 379 s each on 16 vCPUs (AMD EPYC, Intel Xeon).", "levels of the glass in our DFT code, once with HSE06 and twice with dielectric-dependent PBE0, 6 runs (110 atoms): 180 to 323 s each on 16 vCPUs (AMD EPYC)."]}